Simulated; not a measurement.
{"step": "chain-C6* → 2 CCC*", "abbreviations": {"chain-C6": "a chain of bare carbon atoms, C6"}, "face": "NiSi(111)", "about": "Part of a survey of atoms and small clusters of C, B, Si and P, some with N or O, which a precursor or co-reactant might leave in the thermal atomic layer deposition of NiSi on itself. The slab was cut from the crystal at rev-vdW-DF2's lattice (a = 5.156, b = 3.364, c = 5.600 Å), and is 8.2 Å thick, with its lowest 57% of atoms held and Ni and Si outermost. In rev-vdW-DF2 it had the lowest surface energy, by only 1 to 3%, of 39 endings of 9 low-index faces that aren't polar, each in its smallest cell, at chemical potentials midway between those of the film's equilibria with its two neighbouring solids. In rev-vdW-DF2's tests of this slab with Cl, CO and an adatom, a finer k-mesh than the energies' moved an energy of adsorption by up to 0.01 eV (0.8%), a wider cell (where the site was the same) by 0.009 eV (0.7%), and more held layers by 0.03 eV (2.3%), where the percentages are of those energies' mean size.", "method": "Plane-wave PAW DFT in our DFT code. rev-vdW-DF2 made the structures and vibrations, from starts that learned potentials proposed, and r²SCAN+rVV10, optB88-vdW and RPBE are single points on those structures. optB88-vdW is close kin to rev-vdW-DF2, so their agreement shows little, and RPBE has no dispersion, so it binds large fragments too weakly. A star marks what is adsorbed. Each fragment is alone in its cell on a clean face, where a film that grows is crowded and rough. Energies are electronic, with no zero-point energy unless they say so. The slab is Ni42Si48, with its lowest 51 atoms held, in a cell of 1.16 nm² by 22.5 Å, with a dipole correction. Its k-mesh is 2×2 shifted for structures and 3×3 shifted for energies, which are extrapolated from a Gaussian smearing of 0.2 eV. Each energy had a search for lower electronic states. rev-vdW-DF2's also tested for a magnet, and the other methods have spin only where it found one. Wavenumbers are with the slab held still, so by the reduced mass the stretch of a bond to one of its atoms is too low, by up to about half where that atom is much the lighter. Reactants and products are each at their lowest found, and apart, from runs that aren't among those timed here. Atoms count as bonded within 1.22 times the sum of their covalent radii plus 0.1 Å, and hollows of different stacking aren't told apart.", "search": "The learned potential PET-MAD began 18 scans and 40 guesses with the bonds half made, and refined the lowest, which it also tried at 24 other places. Another learned potential climbed from 32 copies of the lowest tops. DFT tried 3 of the lowest paths, and a lower one may exist. Moves between sites and conformers are taken to be faster than the step. One calculator jumped between all these structures, which is the likely cause of any warning on its trajectory's energy.", "known_errors": ["Against 15 barriers of small molecules on Ru, Rh, Ir and NiAl, derived from measurements (three are those of functionals that match molecular beams, one of them RPBE), the mean absolute error was 0.41 eV (46% of the mean size) in rev-vdW-DF2, 0.50 (55%) in r²SCAN+rVV10, 0.35 (39%) in optB88-vdW and 0.16 (18%) in RPBE. On average rev-vdW-DF2 put the 7 from the gas 0.56 eV (77%) too low, the 5 splittings on the surface 0.29 eV (31%) too low and the 3 recombinations 0.28 eV (22%) too high. In rev-vdW-DF2, 29 differences between them of over 0.2 eV (0.87 on average) were 58% off, and 86% had the right sign. So rev-vdW-DF2 missed our pass mark (0.2 eV and 25%, with differences under 50% off and 85% right in sign). RPBE met it. Trends between faces are barely tested. No measured case had a halogen, a precursor or a large ligand, or was on Mo or a silicide.", "No measured case had B, Si, P, a bare cluster or a C–C scission, and the error in an energy of formation grows with each atom.", "A random 162 steps were searched again on PET-MAD alone, about three times as hard and from another seed. In rev-vdW-DF2 its top was over 0.1 eV lower (about 14% of a typical barrier) in 24, and that much higher in 11. Only 10 of the lower ones were converged saddles that lead to the products, and those were at most 0.5 eV lower.", "As a test of the program alone, VASP made r²SCAN+rVV10 single points on the same structures for 1099 steps of smaller fragments without spin. Its barriers differed from our DFT code's by a mean 0.004 eV (0.6% of their mean size), and by at most 0.03."], "outcome": "The top is a saddle that was converged on DFT's forces, with a negative curvature along its mode. DFT relaxations from its two sides gave the structures before and after it. Those could stop at 0.05 eV/Å, so either may be a shelf and no true minimum.", "top_above_the_reactants_eV": {"rev-vdW-DF2": 1.57, "r²SCAN+rVV10": 1.67, "optB88-vdW": 1.51, "RPBE": 1.53, "range": "0.16 eV, 10% of their mean size (0.16 eV without RPBE)"}, "reaction_energy_eV": {"rev-vdW-DF2": -0.68, "r²SCAN+rVV10": -0.77, "optB88-vdW": -0.55, "RPBE": -0.55, "range": "0.22 eV, 35% of their mean size (0.22 eV without RPBE)", "signs": "agree"}, "rates": {"about": "By transition-state theory, at kT/h over the highest in free energy of the top and the two sides, with no tunnelling, diffusion or count of equivalent paths. Where two fragments meet, a constant is per site, and is to be multiplied by both coverages. The adsorbate's atoms vibrate harmonically on a rigid slab, with imaginary modes and those under 50 cm⁻¹ raised to that, which understates the entropy of what is loosely bound.", "°C": [200, 300, 400], "forward": {"rev-vdW-DF2_zero_point_change_to_the_top_eV": -0.08, "rev-vdW-DF2_prefactor_over_the_top_at_300_°C_per_s": "1.7e+13", "log10_rate_constant_per_s": {"rev-vdW-DF2": [-2.7, 0.2, 2.2], "r²SCAN+rVV10": [-3.8, -0.7, 1.4], "optB88-vdW": [-2.1, 0.6, 2.6], "RPBE": [-2.3, 0.5, 2.4], "range": [1.7, 1.3, 1.2], "range_without_RPBE": [1.7, 1.3, 1.2]}}, "backward": {"rev-vdW-DF2_zero_point_change_to_the_top_eV": -0.04, "rev-vdW-DF2_prefactor_over_the_top_at_300_°C_per_s": "2.0e+13", "log10_rate_constant_per_s": {"rev-vdW-DF2": [-10.3, -6.1, -3.2], "r²SCAN+rVV10": [-12.3, -7.8, -4.6], "optB88-vdW": [-8.4, -4.5, -1.8], "RPBE": [-8.5, -4.7, -1.9], "range": [3.9, 3.3, 2.8], "range_without_RPBE": [3.9, 3.3, 2.8]}}}, "in_rev-vdW-DF2": {"apart": {"chain-C6*": "C to 1 Ni and 2 Si; C to 1 Ni and 1 Si (×3); C to 2 Ni; C to 2 Ni and 1 Si", "CCC*": "C to 1 Ni and 2 Si; C to 1 Ni and 1 Si (×2)"}, "along_the_path": {"before": {"eV_against_the_top_on_the_structures_mesh": -1.57, "parting_C3–C4_Å": 1.45, "bonded": "C to 1 Ni and 2 Si; C to 1 Ni and 1 Si (×3); C to 2 Ni; C to 2 Ni and 1 Si"}, "top": {"eV_against_the_top_on_the_structures_mesh": 0.0, "parting_C3–C4_Å": 2.43, "bonded": "C to 2 Si; C to 1 Ni and 1 Si (×3); C to 1 Ni; C to 2 Ni and 1 Si"}, "after": {"eV_against_the_top_on_the_structures_mesh": -0.09, "parting_C3–C4_Å": 2.75, "bonded": "C to 2 Si; C to 1 Ni and 1 Si (×2); C to 2 Ni and 1 Si (×2); C to 1 Ni"}}, "at_the_top": {"bonds_to_the_slab_Å": {"C1–Si(s)": [1.87, 1.88], "C2–Si(s)": [1.88], "C2–Ni(s)": [2.05], "C3–Si(s)": [1.8], "C3–Ni(s)": [2.02], "C4–Si(s)": [1.82], "C4–Ni(s)": [2.13], "C5–Ni(s)": [2.08], "C6–Si(s)": [1.85], "C6–Ni(s)": [1.93, 2.26]}, "own_bonds_Å": {"C1–C2": 1.44, "C2–C3": 1.39, "C4–C5": 1.29, "C5–C6": 1.35}, "bader_charge_e": -4.99, "bader_charges_e": {"C1": -1.43, "C2": -0.68, "C3": -0.95, "C4": -0.78, "C5": -0.29, "C6": -0.86}, "work_function_eV": {"clean": 4.92, "with_it": 4.9}, "d_band_centre_of_the_bonded_atoms_when_clean_eV": -2.04, "largest_move_of_a_slab_atom_Å": 0.93, "wavenumbers_cm-1": "206i 249 270 295 301 372 406 469 480 505 553 592 640 814 1144 1233 1345 1719", "structure_Å": "C1 0.00 0.00 0.31; C2 -0.08 1.43 0.34; C3 1.08 2.20 0.34; C4 2.61 0.71 1.48; C5 3.64 1.49 1.51; C6 4.45 2.41 0.95; Si(s) -1.37 -1.18 -0.20; Si(s) 1.70 -0.67 0.72; Ni(s) 0.90 1.28 -1.45; Si(s) -1.45 2.33 -0.59; Si(s) 1.80 3.85 0.33; Ni(s) 3.32 1.08 -0.50; Si(s) 5.59 1.68 -0.31; Ni(s) 3.96 3.97 -0.07"}}, "doubts": ["Some of these results are doubtful; see the notes after them."], "notes_on_the_results": {"doubts": ["chain-C6* moves an atom of the slab by 1.08 Å, so it doesn't simply lie on the face as that was cut.", "The top moves an atom of the slab by 0.93 Å, so it doesn't simply lie on the face as that was cut."]}, "run_times": ["a search for a fragment's poses with the learned potential PET-MAD (96 atoms): 599 s on 16 vCPUs (Intel Xeon).", "a search for a step's saddles with the learned potential PET-MAD (96 atoms): 968 s on 16 vCPUs (AMD EPYC).", "rev-vdW-DF2 search for a saddle and its ends in our DFT code, with the learned potential PET-MAD choosing the steps, 2 runs (96 atoms): 551 to 1,600 s each on 16 vCPUs (AMD EPYC).", "rev-vdW-DF2 relaxation of a slab in our DFT code (90 atoms): 40 s on 16 vCPUs (AMD EPYC).", "rev-vdW-DF2 single point on a slab in our DFT code, with a search for lower electronic states, 3 runs (90 to 96 atoms): 17 to 422 s each on 16 vCPUs (AMD EPYC, Intel Xeon).", "r²SCAN+rVV10 single point on a slab in our DFT code, with a search for lower electronic states, 2 runs (90 to 96 atoms): 106 to 185 s each on 16 vCPUs (AMD EPYC).", "optB88-vdW single point on a slab in our DFT code, with a search for lower electronic states, 2 runs (90 to 96 atoms): 37 to 173 s each on 16 vCPUs (AMD EPYC, Intel Xeon).", "RPBE single point on a slab in our DFT code, with a search for lower electronic states, 2 runs (90 to 96 atoms): 27 to 50 s each on 16 vCPUs (AMD EPYC, Intel Xeon).", "searches for saddles and their ends with a learned potential, and not DFT (96 atoms): 26 s on one shared H100.", "rev-vdW-DF2 force constants of an adsorbate by finite differences in our DFT code (96 atoms): 1,692 s on 16 vCPUs (Intel Xeon)."]}